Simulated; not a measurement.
{"formula": "Hg2AlSbCl4", "space_group": "Pbcn", "property": "electric field gradients and quadrupole couplings", "method": {"name": "r²SCAN+rVV10", "program": "dft", "known_error": "These runs use's own PAW data, which differ from the ground state's."}, "notes": ["The gradients are for atoms at rest. Vzz is the tensor's principal value of largest size. A coupling is the size of eQVzz/h, for the isotope's tabulated quadrupole moment Q (Stone, IAEA, INDC(NDS)-0833, 2021). A site's number counts its element's sites in the structure's order.", "Spin–orbit coupling is left out, which can move the gradients at and beside Hg and Sb. In our tests it moved some heavy elements' by next to nothing, and Bi's in Bi₂Se₃ by over half.", "The remaining notes are on the crystal's structure and ground state.", "The gap of a halide in r²SCAN+rVV10 is typically 25 to 35% too narrow, by our tests."], "structure": {"cell": {"a": 11.868, "b": 8.846, "c": 17.625}, "sites": [["Hg", "4a", 0, 0, 0], ["Hg", "4c", 0, 0.0466, 0.25], ["Hg", "8d", 0.2277, 0.3444, 0.1236], ["Al", "8d", 0.1063, 0.4068, 0.8743], ["Sb", "8d", 0.1237, 0.0739, 0.1235], ["Cl", "8d", 0.0416, 0.3377, 0.5633], ["Cl", "8d", 0.0805, 0.3694, 0.3342], ["Cl", "8d", 0.1406, 0.2559, 0.7815], ["Cl", "8d", 0.2504, 0.3952, 0.9479]], "relaxed_in": "r²SCAN+rVV10", "starting_structure": "a measured one from the Crystallography Open Database"}, "values": {"sites": {"Hg1": {"Vzz_1e21_V_per_m2": -63.9, "asymmetry": 0.11, "Vzz_axis": "towards a neighbouring Sb", "isotope": "201Hg", "quadrupole_coupling_size_MHz": 598, "highest_NQR_line_MHz": 299}, "Hg2": {"Vzz_1e21_V_per_m2": -69.8, "asymmetry": 0.14, "Vzz_axis": "towards a neighbouring Sb", "isotope": "201Hg", "quadrupole_coupling_size_MHz": 653, "highest_NQR_line_MHz": 327}, "Hg3": {"Vzz_1e21_V_per_m2": -67.4, "asymmetry": 0.09, "Vzz_axis": "towards a neighbouring Sb", "isotope": "201Hg", "quadrupole_coupling_size_MHz": 631, "highest_NQR_line_MHz": 316}, "Al": {"Vzz_1e21_V_per_m2": -0.61, "asymmetry": 0.41, "isotope": "27Al", "quadrupole_coupling_size_MHz": 2.16, "highest_NQR_line_MHz": 0.629}, "Sb": {"Vzz_1e21_V_per_m2": 3.21, "asymmetry": 0.67, "isotope": "121Sb", "quadrupole_coupling_size_MHz": 42.2, "highest_NQR_line_MHz": 11.8}, "Cl1": {"Vzz_1e21_V_per_m2": 10.7, "asymmetry": 0.23, "isotope": "35Cl", "quadrupole_coupling_size_MHz": 21.1, "highest_NQR_line_MHz": 10.7}, "Cl2": {"Vzz_1e21_V_per_m2": 12.4, "asymmetry": 0.19, "isotope": "35Cl", "quadrupole_coupling_size_MHz": 24.5, "highest_NQR_line_MHz": 12.3}, "Cl3": {"Vzz_1e21_V_per_m2": 11.9, "asymmetry": 0.46, "isotope": "35Cl", "quadrupole_coupling_size_MHz": 23.5, "highest_NQR_line_MHz": 12.2}, "Cl4": {"Vzz_1e21_V_per_m2": 11.6, "asymmetry": 0.37, "isotope": "35Cl", "quadrupole_coupling_size_MHz": 22.9, "highest_NQR_line_MHz": 11.7}}}, "ground_state": {"method": "r²SCAN+rVV10", "program": "dft", "energy_above_hull_meV_per_atom": 0, "magnetic_order": "none"}, "notes_on_the_results": {"notes": ["We haven't compared a gradient at Hg1, Hg2 and Hg3 with measurement, so the known error doesn't cover it."]}, "run_times": {"this_property": ["r²SCAN+rVV10 single point with electric field gradients (64 atoms, 36 k-points): 50 s on 16 vCPUs (Intel Xeon)."]}}